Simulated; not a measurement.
{"formula": "C32H20Cu2Mo4N4O17", "space_group": "P-1", "property": "refractive index and optical absorption", "method": {"name": "r²SCAN+rVV10 by independent particles, moved to HSE06's gap, without excitons, local fields, phonons or spin–orbit coupling", "program": "dft", "known_error": "We have no test on magnets, and in our tests on 54 other crystals with direct gaps over 1.2 eV, it missed the refractive index measured below the gap by 3% on average."}, "notes": ["In a magnet one shift for all transitions is crude, and those within an ion's own shell, which colour many such crystals, are missing. Local fields would lower the index and the absorption most for light polarised perpendicular to its layers. In our tests on four layered semiconductors, that index less the one within the layers was 0.2 to 0.6 too high, so a large birefringence may be half the real one, and a small one many times too small or of the wrong sign.", "The onsets share the error of HSE06's gap. In our tests on nine magnetic oxides of copper, HSE06's gap was always wider than the measured one, by 1.4 eV on average.", "Coordinates of k are in the reciprocal axes of the conventional cell.", "The remaining notes are on the crystal's structure and ground state.", "r²SCAN binds monovalent Cu in oxides too weakly against divalent Cu and the metal, by about 0.1 eV for each Cu atom in our test against measurement. So it makes Cu₂O unstable against CuO and Cu, though the real one is stable.", "Without a U, the gap in r²SCAN+rVV10 of a compound with moments on an open d shell can be several times too narrow.", "r²SCAN+rVV10 can choose the wrong magnetic order, or give one to a crystal that really has none."], "caution": "Some of these results are doubtful; see the notes after them.", "values": {"refractive_index_at_long_wavelengths": 1.96, "electronic_permittivity": 3.83, "refractive_index_at_589_nm": 2.02, "refractive_index_at_589_nm_by_polarisation": {"at 36° from a": 1.77, "at 43° from c": 2.08, "at 11° from b": 2.19}, "birefringence_at_long_wavelengths": 0.38, "birefringence_at_589_nm": 0.426, "abbe_number": 19, "onset_of_direct_absorption_at_1_per_μm_eV": 3.77, "onset_above_band_gap_eV": 0.46, "onset_of_direct_absorption_at_10_per_μm_eV": 4.42, "direct_absorption_at_589_nm_per_μm": 0, "efficiency_of_an_ideal_solar_cell_0.5_μm_thick_by_direct_absorption_percent": 0.6}, "structure": {"cell": {"a": 7.386, "b": 10.142, "c": 11.393, "alpha": 78.69, "beta": 87.56, "gamma": 84.25}, "sites": [["N", "2i", 0.1284, 0.4811, 0.6678], ["N", "2i", 0.1703, 0.2618, 0.5741], ["H", "2i", 0.0533, 0.5735, 0.8096], ["H", "2i", 0.1556, 0.7953, 0.7112], ["H", "2i", 0.1508, 0.0589, 0.595], ["H", "2i", 0.2031, 0.4202, 0.0763], ["H", "2i", 0.2878, 0.8221, 0.5013], ["H", "2i", 0.3091, 0.0429, 0.3956], ["H", "2i", 0.4016, 0.709, 0.3295], ["H", "2i", 0.4181, 0.2474, 0.2702], ["H", "2i", 0.4591, 0.5, 0.2494], ["H", "2i", 0.4417, 0.2625, 0.0113], ["Cu", "2i", 0.0631, 0.294, 0.7335], ["Mo", "2i", 0.1333, 0.9958, 0.1384], ["Mo", "2i", 0.4355, 0.0533, 0.8599], ["C", "2i", 0.1129, 0.5878, 0.72], ["C", "2i", 0.17, 0.7128, 0.6629], ["C", "2i", 0.2, 0.146, 0.5359], ["C", "2i", 0.2048, 0.4932, 0.5565], ["C", "2i", 0.2283, 0.686, 0.0881], ["C", "2i", 0.2307, 0.3742, 0.507], ["C", "2i", 0.2428, 0.7268, 0.5483], ["C", "2i", 0.2648, 0.6146, 0.492], ["C", "2i", 0.2892, 0.1379, 0.4263], ["C", "2i", 0.3219, 0.3758, 0.3956], ["C", "2i", 0.3325, 0.4558, 0.0426], ["C", "2i", 0.3492, 0.2524, 0.3555], ["C", "2i", 0.3539, 0.6152, 0.3782], ["C", "2i", 0.3636, 0.5904, 0.037], ["C", "2i", 0.3844, 0.4997, 0.3333], ["C", "2i", 0.4679, 0.3663, 0.0065], ["O", "1a", 0, 0, 0], ["O", "2i", -0.0109, 0.1169, 0.7583], ["O", "2i", 0.0729, 0.1512, 0.1697], ["O", "2i", 0.0819, 0.6417, 0.136], ["O", "2i", 0.2747, 0.8024, 0.0844], ["O", "2i", 0.3315, 0.2137, 0.8045], ["O", "2i", 0.317, 0.939, 0.8132], ["O", "2i", 0.3533, 0.9497, 0.2372], ["O", "2i", 0.3547, 0.0506, 0.0257]], "relaxed_in": "r²SCAN+rVV10", "starting_structure": "a measured one from the Crystallography Open Database"}, "ground_state": {"method": "r²SCAN+rVV10", "program": "dft", "energy_above_hull_meV_per_atom": 191, "magnetic_order": "ferromagnetic", "kind_of_order_is_decided_in_this_method": false}, "notes_on_the_results": {"notes": ["Every transition is moved up by 1.47 eV, which makes the least direct gap 3.32 eV, as in HSE06. That is also its band gap.", "The transition across r²SCAN+rVV10's least direct gap, at a point near k = (0.5, 0, 0.22), is weak: its Kane energy 2|p|²/m is 0.02 eV, as a mean over polarisations. The first transition at that point whose mean Kane energy is 1 eV or more lies 1.60 eV higher.", "Direct absorption that is under 1 per μm, but can still matter in a thick piece, begins at the least direct gap of 3.32 eV.", "Some polarisation reaches 1 per μm at 3.32 eV, but from 3.44 to 3.74 eV none does, and only at 4.18 eV do they all. The first polarisation lies at 49° from a and the last at 26° from a, 65° apart. In between, the strongest absorption falls back to 0.00 per μm, at 3.63 eV.", "Up to 10 eV, the mean ε₂, smoothed by 0.1 eV, has peaks of 5.5 at 5.2 eV, 5.5 at 5.6 eV, 3.8 at 6.2 eV and 2.2 at 9.4 eV.", "A weaker band lies below the main absorption, and the onset at 1 per μm may be either's.", "The remaining notes are on the crystal's structure and ground state.", "The magnetic order is undecided, since the lowest states are too close to rank with confidence.", "The gap depends on the order: in r²SCAN+rVV10 and on the same k-points, another state, with opposed spins and no net moment, has a gap that is 0.07 eV wider."]}, "run_times": {"this_property": ["HSE06 single point with band energies (79 atoms, 12 k-points, bands at 8 k-points, spin-polarised): 2.1 min on 32 vCPUs (AMD EPYC).", "r²SCAN+rVV10 single point with independent-particle optics (79 atoms, 60 k-points, 400 bands, k·p interpolation between the k-points, spin-polarised): 5.2 min on 16 vCPUs (AMD EPYC).", "r²SCAN+rVV10 single point with independent-particle optics (79 atoms, 60 k-points, 1 k-point for the optics, 123 empty bands, spin-polarised): 4.2 min on 16 vCPUs (AMD EPYC).", "Together these used 3.6 vCPU-hours."]}}